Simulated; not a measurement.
{"formula": "PbFe(SeO4)2", "space_group": "C2/m", "property": "effective masses", "method": {"name": "r²SCAN+U without spin–orbit coupling or phonons, as the bare bands' conductivity masses, averaged over each edge's carriers at 300 K", "program": "The DFT code and BoltzTraP2 26.3.1"}, "notes": ["A carrier's mass is the harmonic mean over directions.", "The distance to the next band is the least at one k-point, among the states within 0.1 eV of the edge.", "Spin–orbit coupling on its heavy atoms can change the masses markedly.", "The moments are held in their order, which a real crystal may have lost at 300 K. Another order, even of nearly the same energy, can halve or double a heavy mass.", "Values are capped at 50 mₑ. A heavier mass is only rough, and the interpolation's noise can make it far too light.", "These masses can depend strongly on the U, and with the same U two codes differed by a quarter in one of our tests. Real carriers in such a crystal may hop as small polarons, which are left out.", "The remaining notes are on the crystal's structure and ground state.", "In our tests on oxides, the gap in r²SCAN with a U missed measured ones by 0.5 eV on average, and was about as often too wide as too narrow.", "With spin–orbit coupling a gap in r²SCAN+U is usually too narrow, so it needn't be nearer the real one than the gap without.", "r²SCAN+U can choose the wrong magnetic order, or give one to a crystal that really has none."], "caution": "Some of these results are doubtful; see the notes after them.", "values": {"electron_mass_mₑ": 0.62, "electron_masses_by_direction_mₑ": {"along b": 0.44, "at 3° from the normal to the ab plane": 0.66, "at 3° from a": 0.94}, "electron_density_of_states_mass_mₑ": 0.63, "effective_density_of_conduction_states_at_300_K_per_cm3": 1.2e+19, "distance_to_the_next_conduction_band_of_its_spin_eV": 0.52, "hole_mass_mₑ": 18, "hole_masses_by_direction_mₑ": {"along c": 7.1, "along b": "over 50", "normal to the bc plane": "over 50"}, "hole_density_of_states_mass_mₑ": 15, "effective_density_of_valence_states_at_300_K_per_cm3": 1.5e+21, "distance_to_the_next_valence_band_of_its_spin_eV": 1.25}, "structure": {"cell": {"a": 8.346, "b": 5.61, "c": 7.545, "beta": 94.3}, "sites": [["Pb", "2a", 0, 0, 0], ["Fe", "2c", 0, 0, 0.5], ["Se", "4i", 0.3704, 0, 0.7185], ["O", "4i", 0.2432, 0, 0.5436], ["O", "4i", 0.2935, 0, 0.9127], ["O", "8j", 0.016, 0.257, 0.2872]], "relaxed_in": "r²SCAN+U (U = 2.5 eV on Fe)", "starting_structure": "a calculated one, made by putting other elements into a structure from the Materials Project or the Crystallography Open Database and relaxing it with the learned potential PET-OMat"}, "ground_state": {"method": "r²SCAN+U", "program": "dft", "energy_above_hull_meV_per_atom": 54, "magnetic_order": "antiferromagnetic"}, "notes_on_the_results": {"notes": ["Holes: 7.11 mₑ along c, 68 along b and 83 normal to the bc plane, with a harmonic mean of 17.9. Their density-of-states mass, with all bands and valleys, is 15.0 mₑ. At the edge's own wavevector, the next band of its spin lies 1.55 eV lower. Among the states within 0.1 eV of the edge, that vertical distance falls to about 1.25 eV.", "The magnetic cell is twice as large as the crystal's primitive cell. That folds the bands, so the next band can be the same one, brought from another wavevector."], "on_the_method": {"known_error": "We have no test on magnets or on bands as narrow as its holes', whose masses depend strongly on the functional and the U, and whose real carriers often hop as small polarons."}}, "run_times": {"this_property": ["r²SCAN+U single point with band energies, 5 runs (24 atoms, 128 k-points, spin-polarised): from 23 s (bands at 74 k-points) to 3.7 min (bands at 320 k-points) on 16 vCPUs, summing to 8.4 min.", "BoltzTraP2, band interpolation and Boltzmann transport (24 atoms, 6 bands, 593 irreducible k-points): 9 s on 4 vCPUs (Intel Xeon).", "Together these used 2.3 vCPU-hours."]}}